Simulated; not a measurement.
{"formula": "TlInUCl6", "space_group": "P-31c", "property": "effective masses", "method": {"name": "r²SCAN+U without spin–orbit coupling or phonons, as the bare bands' conductivity masses, averaged over each edge's carriers at 300 K", "program": "The DFT code and BoltzTraP2 26.3.1", "known_error": "We have no test on magnets or on bands as narrow as its electrons', whose masses depend strongly on the functional and the U, and whose real carriers often hop as small polarons."}, "notes": ["A carrier's mass is the harmonic mean over directions.", "The distance to the next band is the least at one k-point, among the states within 0.1 eV of the edge.", "A density-of-states mass is that of one band with both spins which would hold as many carriers.", "The moments are held in their order, which a real crystal may have lost at 300 K. Another order, even of nearly the same energy, can halve or double a heavy mass.", "These masses can depend strongly on the U, and with the same U two codes differed by a quarter in one of our tests. Real carriers in such a crystal may hop as small polarons, which are left out.", "In reality an actinide's 5f bands are much changed by spin–orbit coupling and by correlation, which are left out, so the figures for any edge that is made of them are only a rough guide.", "The remaining notes are on the crystal's structure and ground state.", "The ground state's moments on uranium are the spins alone, without the orbital moments that spin–orbit coupling brings. The real moments on uranium, and their order, may be quite different, or they may vanish.", "In our tests on UO₂, CeO₂ and CeF₃, the gap in r²SCAN+U was about 1 to 3 eV too narrow (against the measured gaps in Chen and Kaltsoyannis, J. Phys. Chem. C 126, 11426, 2022; Lukens et al., Chemical Science, 2023; and Itoh et al., Journal of Luminescence, 2009).", "With spin–orbit coupling a gap in r²SCAN+U is usually too narrow, so it needn't be nearer the real one than the gap without.", "r²SCAN+U can choose the wrong magnetic order, or give one to a crystal that really has none."], "caution": "Some of these results are doubtful; see the notes after them.", "structure": {"cell": {"a": 7.752, "c": 12.257}, "sites": [["Tl", "2b", 0, 0, 0], ["In", "2c", "1/3", "2/3", 0.25], ["U", "2d", "2/3", "1/3", 0.25], ["Cl", "12i", 0.0511, 0.3886, 0.6274]], "relaxed_in": "r²SCAN+U (U = 1 eV on uranium)", "starting_structure": "a calculated one from the Alexandria database"}, "values": {"electron_mass_mₑ": 37, "electron_masses_by_direction_mₑ": {"in the ab plane": 46, "along c": 27}, "electron_density_of_states_mass_mₑ": 13, "effective_density_of_conduction_states_at_300_K_per_cm3": 1.1e+21, "conduction_bottom_at": "M", "distance_to_the_next_conduction_band_of_its_spin_eV": 0.0, "distance_to_the_conduction_bottom_of_the_other_spin_eV": 0.92, "hole_mass_mₑ": 1.5, "hole_masses_by_direction_mₑ": {"in the ab plane": 1.2, "along c": 3.1}, "hole_density_of_states_mass_mₑ": 0.95, "effective_density_of_valence_states_at_300_K_per_cm3": 2.3e+19, "valence_top_at": "Γ", "distance_to_the_next_valence_band_of_its_spin_eV": 0.0, "distance_to_the_valence_top_of_the_other_spin_eV": 0.52}, "ground_state": {"method": "r²SCAN+U", "program": "dft", "energy_above_hull_meV_per_atom": 76, "magnetic_order": "ferromagnetic", "kind_of_order_is_decided_in_this_method": false}, "notes_on_the_results": {"notes": ["The gap of these bands, 1.48 eV, is well under HSE06's, 2.69, so their edges may be other states than the real ones, or have other shapes.", "The remaining notes are on the crystal's structure and ground state.", "The magnetic order is undecided, since the lowest states are too close to rank with confidence. The spins lie 7.6 Å or more apart and hardly couple, so they would be paramagnetic at all but the lowest temperatures.", "The gap depends on the order: in r²SCAN+U and on the same k-points, another state, with opposed spins and no net moment, has a gap that is 0.13 eV wider."]}, "run_times": {"this_property": ["r²SCAN+U single point with band energies, 6 runs (18 atoms, 75 k-points, spin-polarised): from 41 s (bands at 3 k-points) to 4.4 min (bands at 320 k-points) on 16 vCPUs, summing to 10 min.", "BoltzTraP2, band interpolation and Boltzmann transport (18 atoms, 8 bands, 121 irreducible k-points): 5 s on 4 vCPUs (Intel Xeon).", "Together these used 2.7 vCPU-hours."]}}